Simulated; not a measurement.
{"formula": "Nb5CuSn3", "space_group": "P6_3/mcm", "property": "Mössbauer parameters", "of": {"nucleus": "119Sn"}, "method": {"name": "r²SCAN", "program": "dft", "known_error": "In our tests its isomer shifts missed 27 measured ones by 0.12 mm/s on average, and its splittings were typically a quarter off, and too large for tin(II)."}, "notes": ["The parameters are for atoms at rest. Velocities are for the γ ray of 23.87 keV. The splitting has the sign of eQVzz, for the excited level's tabulated quadrupole moment Q of −132 mb (Stone, IAEA, INDC(NDS)-0833, 2021).", "The isomer shift is against CaSnO₃ or SnO₂, from the density at the nucleus by a straight line that is fitted to the measured shifts of 27 sites. How well it ranks similar crystals hasn't been tested.", "Spin–orbit coupling is left out, which can move the gradients at and beside Sn. In our tests it moved some heavy elements' by next to nothing, and Bi's in Bi₂Se₃ by over half."], "values": {"sites": {"Sn": {"isomer_shift_mm_per_s": 1.57, "quadrupole_splitting_mm_per_s": -0.75, "Vzz_1e21_V_per_m2": 8.36, "asymmetry": 0.69, "Vzz_axis": "along c"}}}, "structure": {"cell": {"a": 8.265, "c": 5.58}, "sites": [["Nb", "4d", "1/3", "2/3", 0], ["Nb", "6g", 0.2656, 0, 0.25], ["Cu", "2b", 0, 0, 0], ["Sn", "6g", 0.6137, 0, 0.25]], "relaxed_in": "r²SCAN", "starting_structure": "a calculated one from the Open Quantum Materials Database"}, "ground_state": {"method": "r²SCAN", "program": "dft", "energy_above_hull_meV_per_atom": 3, "magnetic_order": "none"}, "notes_on_the_results": {"notes": ["By Löwdin's projections, Sn's valence shell holds 1.23 s and 2.96 p electrons, of which the p orbital along the axis of Vzz holds 0.93 electrons, and the two across it 1.01 each on average. These counts move charge from anions to cations, so they compare only between sites with like neighbours, and to about 0.03 electron. In our tests an imbalance of under 0.2 electron followed the gradient poorly. In a few test crystals an s electron was worth about +3.6 mm/s of shift, and a p electron −0.4."]}, "run_times": {"this_property": ["r²SCAN single point with electric field gradients (18 atoms, 768 k-points): 18 s on 16 vCPUs (AMD EPYC).", "r²SCAN single point with electric field gradients (18 atoms, 324 k-points): 41 s on 4 vCPUs (AMD EPYC).", "r²SCAN single point (18 atoms, 324 k-points): 55 s on 4 vCPUs (AMD EPYC).", "Together these used 11 vCPU-minutes."]}}